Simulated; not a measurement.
{"fragment": "Ru(dmbd)(CO)2", "formula": "RuC8H10O2", "abbreviations": {"dmbd": "2,3-dimethylbutadiene, C6H10"}, "face": "Ru(10-15)", "about": "Part of a network of reactions for the thermal atomic layer deposition of Ru on itself. The slab was cut from the crystal at rev-vdW-DF2's lattice (a = 2.711, c = 4.276 Å), and is 7.2 Å thick, with its lowest 50% of atoms held. It has narrow (0001) terraces, between steps of both close-packed sorts. In rev-vdW-DF2's tests of this slab with Cl, CO and an adatom, a finer k-mesh than the energies' moved an energy of adsorption by up to 0.01 eV (0.6%), a wider cell (where the site was the same) by 0.01 eV (0.6%), and more held layers by 0.13 eV (7.0%), where the percentages are of those energies' mean size.", "method": "Plane-wave PAW DFT. rev-vdW-DF2 made the structures and vibrations, from starts that learned potentials proposed, and r²SCAN+rVV10, optB88-vdW and RPBE are single points on those structures. optB88-vdW is close kin to rev-vdW-DF2, so their agreement shows little, and RPBE has no dispersion, so it binds large fragments too weakly. A star marks what is adsorbed. Each fragment is alone in its cell on a clean face, where a film that grows is crowded and rough. Energies are electronic, with no zero-point energy unless they say so. The slab is Ru100, with its lowest 50 atoms held, in a cell of 1.69 nm² by 25 Å, with a dipole correction. Its k-mesh is 2×2 shifted for structures and 2×2 shifted for energies, which are extrapolated from a Gaussian smearing of 0.2 eV. Each energy had a search for lower electronic states. rev-vdW-DF2's also tested for a magnet, and the other methods have spin only where it found one. Free molecules and solids were relaxed in rev-vdW-DF2 too, in cells and meshes of their own, and each method has one cutoff for them and the slab. Atoms count as bonded within 1.22 times the sum of their covalent radii plus 0.1 Å, and hollows of different stacking aren't told apart. Wavenumbers are with the slab held still, so by the reduced mass the stretch of a bond to one of its atoms is too low, by up to about half where that atom is much the lighter.", "search": "The learned potential PET-MAD relaxed 112 starts, which were made by docking it at random sites. It then tried 96 changes to the lowest. Another learned potential relaxed 144 more starts. DFT relaxed 5 of the proposed structures. Its state came from none of those searches' starts, but from a second search or a saddle's descent.", "known_errors": ["Against 9 binding energies of H, O and small molecules on Ru, Rh and Ir, derived from measurements, the mean absolute error was 0.33 eV (29% of the mean size) in rev-vdW-DF2, 0.49 (43%) in r²SCAN+rVV10, 0.33 (29%) in optB88-vdW and 0.29 (25%) in RPBE. In rev-vdW-DF2, all of them were too strong. RPBE's error is mostly that of NH₃ and two alkanes, which it binds too weakly or not at all. In rev-vdW-DF2, 7 differences between them of over 0.2 eV (0.61 on average) were 25% off, and 100% had the right sign. So rev-vdW-DF2 missed our pass mark (0.2 eV and 25%, with differences under 50% off and 85% right in sign). Trends between faces are barely tested. No measured case had a halogen, a precursor or a large ligand, or was on Mo or a compound.", "In all 26 whole reactions that were checked against tabulated enthalpies (of metal halides, carbonyls and RuO₄), all four methods put the way from the gaseous precursor to the film too far uphill, by a mean 1.6 to 1.9 eV a molecule (47% to 57% of the mean size). Their spread doesn't show this error, and how it's shared among the steps is unknown.", "A random 75 early fragments were searched again, about three times as hard and from another seed. In rev-vdW-DF2 that found a state over 0.1 eV lower (3% of a mean formation energy) in 6 of them, by at most 0.8 eV. The larger ones among them had had about 50 to 65 starts on PET-MAD, where later ones have 112."], "first_starts_that_became_something_else_on_PET-MAD": {"Ru(dmbd)(CO)* + CO*": 15, "Ru(CH3C(CH2)C(CH3)CH2CO)(CO)*": 1, "Ru(CO)2* + dmbd*": 1, "Ru(CH3C(CH)C(CH2)CH3)(CO)2* + H*": 1, "others": 1}, "formation_energy_eV": {"reaction": "Ru(solid) + 8 CH4(g) + 2 H2O(g) → Ru(dmbd)(CO)2* + 13 H2(g)", "rev-vdW-DF2": 4.67, "r²SCAN+rVV10": 5.17, "optB88-vdW": 4.55, "RPBE": 8.0, "range": "3.45 eV, 62% of their mean size (0.62 eV without RPBE)", "signs": "agree"}, "in_rev-vdW-DF2": {"bonded": "Ru to 5 Ru; C to 2 Ru (×2); C to 1 Ru (×4)", "bonds_to_the_slab_Å": {"Ru1–Ru(s)": [2.55, 2.67, 2.71, 2.81, 2.88], "C2–Ru(s)": [2.25, 2.46], "C5–Ru(s)": [2.13], "C10–Ru(s)": [2.47, 2.51], "C11–Ru(s)": [2.18], "C18–Ru(s)": [2.1], "C20–Ru(s)": [2.12]}, "own_bonds_Å": {"C2–C5": 1.45, "C5–C6": 1.51, "C5–C10": 1.47, "C10–C11": 1.45, "C10–C14": 1.52, "Ru1–C18": 1.96, "C18–O19": 1.22, "Ru1–C20": 1.92, "C20–O21": 1.22}, "bader_charge_e": -1.05, "bader_charges_e": {"Ru1": 0.41, "C2": -0.23, "C5": -0.09, "C6": 0.02, "C10": -0.09, "C11": -0.2, "C14": 0.03, "C18": 0.56, "O19": -1.11, "C20": 0.59, "O21": -1.11}, "work_function_eV": {"clean": 4.87, "with_it": 4.6}, "d_band_centre_of_the_bonded_atoms_when_clean_eV": -1.41, "largest_move_of_a_slab_atom_Å": 0.13, "wavenumbers_cm-1": "68 72 80 87 98 107 132 160 172 183 193 194 212 222 291 303 319 336 351 388 398 423 428 439 447 460 470 556 674 683 690 856 895 935 965 984 992 998 1013 1151 1198 1270 1324 1346 1355 1385 1390 1413 1425 1430 1446 1537 1555 2851 2851 2904 2909 2964 2992 2999 3022 3065 3076", "poses_and_their_eV_above_it_on_the_structures_mesh": [["Ru to 5 Ru; C to 2 Ru (×2); C to 1 Ru (×4)", 0.0], ["Ru to 5 Ru; C to 2 Ru; C to 1 Ru (×3); O to 1 Ru (×2)", 0.18], ["Ru to 5 Ru; C to 1 Ru (×2); C to 2 Ru (×2)", 0.35], ["Ru to 5 Ru; C to 2 Ru; C to 1 Ru (×3); O to 1 Ru (×2)", 0.4], ["Ru to 5 Ru; C to 1 Ru (×5); O to 1 Ru", 0.47]], "structure_Å": "Ru1 0.00 0.00 0.76; C2 -0.65 5.93 1.83; H3 0.19 6.48 2.27; H4 -1.63 6.41 2.04; C5 -0.68 4.48 1.90; C6 -2.00 3.79 2.13; H7 -2.84 4.42 1.80; H8 -2.09 2.83 1.59; H9 -2.12 3.58 3.21; C10 0.57 3.73 2.01; C11 0.59 2.28 2.05; H12 1.42 1.85 2.62; H13 -0.37 1.77 2.26; C14 1.80 4.41 2.59; H15 2.70 3.80 2.43; H16 1.67 4.53 3.68; H17 2.00 5.40 2.16; C18 -1.46 -1.22 1.24; O19 -2.03 -2.07 1.90; C20 1.54 -0.99 1.33; O21 2.19 -1.96 1.68; Ru(s) -0.78 1.46 -1.52; Ru(s) 0.53 -0.97 -1.54; Ru(s) -2.08 -0.77 -0.71; Ru(s) 1.18 2.50 -0.04; Ru(s) 2.56 0.15 -0.14; Ru(s) -1.34 7.28 -0.10; Ru(s) -0.07 4.93 -0.09"}, "notes_on_the_results": {"doubts": ["It is 0.18 eV higher in rev-vdW-DF2 in the lowest pose found with no bond past the usual limit."]}, "run_times": ["a search for a fragment's poses with the learned potential PET-MAD (121 atoms): 1,040 s on 16 vCPUs (AMD EPYC).", "relaxations with a learned potential, and not DFT (121 atoms): 40 s on one shared H100.", "rev-vdW-DF2 relaxation of a slab, 6 runs (100 to 121 atoms): 60 to 694 s each on 16 vCPUs (AMD EPYC).", "rev-vdW-DF2 single point on a slab, with a search for lower electronic states, 3 runs (100 to 121 atoms): 44 to 1,237 s each on 16 vCPUs (AMD EPYC, Intel Xeon).", "r²SCAN+rVV10 single point on a slab, with a search for lower electronic states, 2 runs (100 to 121 atoms): 226 to 1,340 s each on 16 vCPUs (AMD EPYC, Intel Xeon).", "optB88-vdW single point on a slab, with a search for lower electronic states, 2 runs (100 to 121 atoms): 54 to 111 s each on 16 vCPUs (AMD EPYC).", "RPBE single point on a slab, with a search for lower electronic states, 2 runs (100 to 121 atoms): 59 to 66 s each on 16 vCPUs (AMD EPYC, Intel Xeon).", "rev-vdW-DF2 force constants of an adsorbate by finite differences in the DFT code, 4 runs (121 atoms): 1,200 to 3,060 s each on 16 vCPUs (AMD EPYC, Intel Xeon)."]}